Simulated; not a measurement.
{"stack_from_the_bottom_up": "RuAl(110) | Si-terminated NiSi2(111)", "subject": "The electrical resistance and the adhesion of a clean, sharp join of two conductors, as at the floor of a via in a chip's wiring.", "series": ["Sharp joins with RuAl(110) (what changes is the other conductor, and with it the match of the lattices)", "Sharp joins with Si-terminated NiSi2(111) (what changes is the other conductor, and with it the match of the lattices)"], "method": {"structure": "Plane-wave PAW r²SCAN in our DFT code, at 0 K, with a smooth cutoff centred on 480 eV and no spin–orbit coupling. The slab has 188 atoms and 101 Å², with vacuum beyond it and a dipole correction. Its crystals share one plane lattice, at which each bulk was relaxed along the normal. Each lead's outer planes keep that bulk's spacing, and the upper ones move as one block. The rest was relaxed with 8 k-points in the plane and 0.2 eV of Gaussian smearing, without spin.", "search": "The learned potentials PET-MAD-XS and PET-MAD proposed forms, in 540 relaxations and short anneals. Those varied each crystal's translation and twin, and the number of each lead's atoms at its face (by whole formula units), which come from or go to its bulk. 2 of 2 independent searches ended within 0.01 J/m² of PET-MAD's lowest. r²SCAN relaxed 6 forms, and a further search followed. It held a compound lead's face at a fixed, higher count of atoms, in 13 separate runs on the same potentials, with 795 relaxations and anneals in all. Added atoms could reach further out by their own volume, but forms whose first layers mixed were set aside. Searches like the first, with that room, went on from its lowest forms for 360 more. r²SCAN relaxed 17 new forms, and the lowest of all that kept both leads' crystals whole is given. The faces, their terminations and orientation, and the repeat were chosen, and not searched. The interfaces were kept sharp, so mixing and reaction weren't tried.", "resistance": "Landauer transmission at zero bias between two semi-infinite perfect crystals, from plane-wave PAW DFT in our DFT code, in r²SCAN, PBEsol and LAK (the meta-GGA of Lebeda, Aschebrock and Kümmel), all on one structure. The junction's potential comes from a slab of 340 atoms, with about 15 Å or more of each crystal, k-points that span 38 Å or more, a Gaussian smearing of 0.1 eV and no search for lower electronic states. Each crystal's potential comes from a bulk run of its own. The plane waves fade out smoothly around 480 eV in r²SCAN, 360 eV in PBEsol and 570 eV in LAK. The conductance per area, G, is averaged over the electrons' energies at 300 K, with the atoms at rest, and is summed over 52 inequivalent k-points in r²SCAN, on a fixed mesh of 10×10. With G₁ and G₂ the perfect crystals' ballistic conductances, the specific resistance is 1/G − (1/G₁ + 1/G₂)/2, a formula that takes the arriving electrons' directions to be randomised. 1 fΩ m² is 10⁻¹⁵ Ω m².", "adhesion": "The work of adhesion parts two materials. A bare lead is left with a perfect, pure face, for which any atoms come from or go to its bulk. Each half keeps the stack's plane lattice, and was shaken and relaxed by r²SCAN, with no search for reconstructions. The energies are single points with 18 k-points and 0.15 eV of smearing, extrapolated to none, each with a search for lower electronic states, which tries other magnetic orders in r²SCAN only. PBEsol and RPBE use r²SCAN's structures, scaled evenly to their own mean volume of the two leads."}, "checks_and_errors": {"resistance": "This method missed its lab check. On sharp joins of 27 pairs of elemental metals, the main method differed from the resistances measured in cold, mostly sputtered multilayers by a factor of 1.8 on average, with 16 too high, and several off by over threefold. A magnet counted by a quarter of the sum of its two spins' resistances. Without the 4 pairs that mix most in those samples the mean factor was 1.6. Where two pairs' measurements differ by over 75%, it ordered them rightly 83% of the time. Through a layer of h-BN it was many orders of magnitude under the one measurement, whose transferred sheet may not have been in clean contact. We found no usable measurement for a conducting liner, a residue or a compound's join. As a second code, SIESTA with TBtrans repeated 88 of our smaller junctions in PBEsol, on the same structures and by the same formula. Of those, 53 had a liner or residue, and 81 were drawn at random. It gave no result on 2 more. It hadn't finished 2 more. Our DFT code's whole resistance differed from SIESTA's by a median 1.9%, and by at most 17%.", "adhesion": "Works of adhesion missed our lab check, on 12 similar pairs, nearly all with Cu. Clean cells at 0 K differed from the measurements, most of which were made hot, by 99% of their size on average (10 too high).", "our_tests_of_these_stacks": "In 12 stacks, longer leads with refined k-points moved the resistance by under 4%, but by 9% through graphene. In eight, denser k-points moved the work by under 1%. Relaxing 4 Å more of each lead moved the work by up to 3%, and the resistance by up to 4% in six joins and by 5, 9 and 21% through three crystalline films. In 12 joins drawn at random, a search of twice the effort from another seed found a form over 0.01 J/m² lower once, by 0.02 J/m². Another orientation can change both values far more. ", "limits": "A real join is often rough, mixed or contaminated. A small repeat has no widely spaced misfit dislocations, and fixes the crystals' orientation and strain."}, "layers_in_r²SCAN": {"lower RuAl": {"crystal": "CsCl type", "surface_cells": 8, "principal_strains_in_the_plane_percent": [1.3, -1.4], "strain_along_the_normal_percent": 0.0}, "upper NiSi2": {"crystal": "fluorite", "surface_cells": 8, "principal_strains_in_the_plane_percent": [1.4, -1.3], "strain_along_the_normal_percent": -0.1, "least_angle_between_its_closest_rows_and_those_of_the_crystal_below_deg": 9}, "atoms_added_to_the_lower_and_the_upper_lead's_perfect_face": [0, 12]}, "resistance": {"by_method": {"r²SCAN": {"specific_resistance_fOhm_m2": 3.87, "conductance_per_fOhm_m2": 0.1953, "perfect_crystal's_ballistic_conductance_per_fOhm_m2": {"lower RuAl": 1.37, "upper NiSi2": 0.567}, "percent_of_channels_reflected": {"lower RuAl": 85.7, "upper NiSi2": 65.6}, "percent_that_must_reflect_for_want_of_a_channel_at_the_same_wavevector_of_this_cell": {"lower RuAl": 59.0, "upper NiSi2": 0.0}, "change_in_the_resistance_on_every_other_k_point_percent": 1.3}, "PBEsol": {"specific_resistance_fOhm_m2": 3.41, "conductance_per_fOhm_m2": 0.2173, "perfect_crystal's_ballistic_conductance_per_fOhm_m2": {"lower RuAl": 1.37, "upper NiSi2": 0.602}, "percent_of_channels_reflected": {"lower RuAl": 84.1, "upper NiSi2": 63.9}, "percent_that_must_reflect_for_want_of_a_channel_at_the_same_wavevector_of_this_cell": {"lower RuAl": 56.0, "upper NiSi2": 0.0}, "change_in_the_resistance_on_every_other_k_point_percent": 1.4}, "LAK": {"specific_resistance_fOhm_m2": 4.18, "conductance_per_fOhm_m2": 0.183, "perfect_crystal's_ballistic_conductance_per_fOhm_m2": {"lower RuAl": 1.36, "upper NiSi2": 0.546}, "percent_of_channels_reflected": {"lower RuAl": 86.6, "upper NiSi2": 66.5}, "percent_that_must_reflect_for_want_of_a_channel_at_the_same_wavevector_of_this_cell": {"lower RuAl": 60.0, "upper NiSi2": 0.0}, "change_in_the_resistance_on_every_other_k_point_percent": 0.3}}, "range_across_methods_as_percent_of_their_mean": 20.3, "what_it_adds_to_a_via_of_10_by_10_nm_in_r²SCAN_ohm": 38.7, "specific_resistance_if_the_join_scattered_every_electron_at_random_from_r²SCAN's_leads_fOhm_m2": 1.25}, "adhesion": {"lower RuAl | upper NiSi2": {"work_of_adhesion_J_m2": {"r²SCAN": 3.21, "PBEsol": 3.36, "RPBE": 2.67}, "work_functions_of_the_parted_faces_in_r²SCAN_eV": {"lower half": 4.78, "upper half": 4.64}}}, "with_copper_for_comparison": {"Cu(111) | RuAl(110)": {"specific_resistance_fOhm_m2": {"r²SCAN": 1.05, "PBEsol": 1.0, "LDA": 0.997}, "work_of_adhesion_J_m2": {"r²SCAN": 3.15, "PBEsol": 3.33, "RPBE": 2.43}, "notes": ["r²SCAN's resistance is with spin, and with moments of up to 0.3 μB at or near the join. Without spin the same structure has 1.02 fΩ m² (4% less). PBEsol and LDA lost those moments, which may be an artefact of r²SCAN, so the value without spin is the one to compare across methods."]}}, "bonds_and_charges_in_r²SCAN": {"lower RuAl | upper NiSi2": {"spacing_of_the_two_first_layers_A": 1.92, "their_ranges_of_heights_A": [0.52, 0.41], "pairs_of_the_two_materials": {"Al-Si": {"shortest_A": 2.71, "within_2.78_A": {"per_nm2": 3.0, "mean_A": 2.74}}, "Al-Ni": {"shortest_A": 2.43, "within_3.01_A": {"per_nm2": 8.0, "mean_A": 2.61}}, "Ru-Si": {"shortest_A": 2.27, "within_3.07_A": {"per_nm2": 15.9, "mean_A": 2.34}}, "Ru-Ni": {"shortest_A": 2.71, "within_3.3_A": {"per_nm2": 8.0, "mean_A": 2.86}}}, "atoms_at_the_interface": {"lower RuAl": {"Al": {"atoms": 8, "mean_hirshfeld_moment_muB": 0.0}, "Ru": {"atoms": 8, "mean_hirshfeld_moment_muB": 0.0}}, "upper NiSi2": {"Si": {"atoms": 8, "mean_hirshfeld_moment_muB": 0.0}, "Ni": {"atoms": 4, "mean_hirshfeld_moment_muB": 0.0}}}}, "the leads' deeper relaxed planes": {"lower RuAl": {"Al": {"atoms": 16, "mean_hirshfeld_moment_muB": 0.0}, "Ru": {"atoms": 16, "mean_hirshfeld_moment_muB": -0.01}}, "upper NiSi2": {"Si": {"atoms": 24, "mean_hirshfeld_moment_muB": 0.0}, "Ni": {"atoms": 8, "mean_hirshfeld_moment_muB": 0.0}}}}, "notes": ["The given form has 12 atoms added to the upper NiSi2's perfect face. That takes diffusion, so a real interface needn't reach it. ", "The upper NiSi2 is Si-terminated as cut and when bare, but here its first layer is 4 Ni + 8 Si.", "r²SCAN found moments of up to 0.4 μB in the stack and 0.4 μB in the lower half, counting the slab's far faces. The other methods' single points lost them, so those moments may be an artefact of r²SCAN.", "The first layer of a lead with added atoms, whose spacing is given, ends at the widest gap in height that begins within 1 Å of its outermost atom."], "structure": {"about": "The relaxed slab. Its first 32 atoms and its next 48 are perfect crystal, which the lower and the upper lead continue.", "cell_A": [[9.985, 0.0, 0.0], [-1.6192, 10.0744, 0.0], [0.0, 0.0, 36.0]], "atoms_A": [["Al", 6.882, 3.778, 8.61], ["Al", -1.214, 7.556, 8.61], ["Al", 2.294, 1.259, 8.61], ["Al", 4.183, 5.037, 8.61], ["Al", 6.072, 8.815, 8.61], ["Al", -0.405, 2.519, 8.61], ["Al", 1.484, 6.297, 8.61], ["Al", 4.993, 0.0, 8.61], ["Ru", 4.588, 2.519, 8.61], ["Ru", 6.477, 6.297, 8.61], ["Ru", 0.0, 0.0, 8.61], ["Ru", 1.889, 3.778, 8.61], ["Ru", 3.778, 7.556, 8.61], ["Ru", 7.286, 1.259, 8.61], ["Ru", -0.81, 5.037, 8.61], ["Ru", 1.079, 8.815, 8.61], ["Al", 5.937, 1.889, 6.5], ["Al", 7.826, 5.667, 6.5], ["Al", -0.27, 9.445, 6.5], ["Al", 3.238, 3.148, 6.5], ["Al", 5.127, 6.926, 6.5], ["Al", 8.636, 0.63, 6.5], ["Al", 0.54, 4.408, 6.5], ["Al", 2.429, 8.185, 6.5], ["Ru", 3.643, 0.63, 6.5], ["Ru", 5.532, 4.408, 6.5], ["Ru", 7.421, 8.185, 6.5], ["Ru", 0.945, 1.889, 6.5], ["Ru", 2.834, 5.667, 6.5], ["Ru", 4.723, 9.445, 6.5], ["Ru", 8.231, 3.148, 6.5], ["Ru", 0.135, 6.926, 6.5], ["Si", 1.852, 5.369, 24.931], ["Si", 5.394, 6.628, 24.931], ["Si", -1.049, 7.887, 24.931], ["Si", 2.493, 9.147, 24.931], ["Si", 7.654, 0.331, 24.931], ["Si", 1.211, 1.591, 24.931], ["Si", 4.753, 2.85, 24.931], ["Si", 8.295, 4.109, 24.931], ["Ni", 1.104, 7.447, 25.708], ["Ni", 4.646, 8.706, 25.708], ["Ni", 8.188, 9.966, 25.708], ["Ni", 3.364, 1.151, 25.708], ["Ni", 6.906, 2.41, 25.708], ["Ni", 0.463, 3.669, 25.708], ["Ni", 4.005, 4.929, 25.708], ["Ni", 7.547, 6.188, 25.708], ["Si", 3.256, 7.007, 26.484], ["Si", 6.798, 8.266, 26.484], ["Si", 0.355, 9.526, 26.484], ["Si", 5.516, 0.71, 26.484], ["Si", 9.058, 1.97, 26.484], ["Si", 2.615, 3.229, 26.484], ["Si", 6.157, 4.488, 26.484], ["Si", -0.286, 5.748, 26.484], ["Si", 0.469, 3.642, 28.039], ["Si", 4.011, 4.901, 28.039], ["Si", 7.553, 6.161, 28.039], ["Si", 1.11, 7.42, 28.039], ["Si", 4.652, 8.679, 28.039], ["Si", 8.194, 9.939, 28.039], ["Si", 3.37, 1.124, 28.039], ["Si", 6.912, 2.383, 28.039], ["Ni", -0.279, 5.721, 28.815], ["Ni", 3.263, 6.98, 28.815], ["Ni", 6.805, 8.239, 28.815], ["Ni", 0.362, 9.499, 28.815], ["Ni", 5.523, 0.683, 28.815], ["Ni", 9.065, 1.943, 28.815], ["Ni", 2.622, 3.202, 28.815], ["Ni", 6.164, 4.461, 28.815], ["Si", 1.873, 5.281, 29.591], ["Si", 5.415, 6.54, 29.591], ["Si", -1.028, 7.799, 29.591], ["Si", 2.514, 9.058, 29.591], ["Si", 7.676, 0.243, 29.591], ["Si", 1.233, 1.503, 29.591], ["Si", 4.775, 2.762, 29.591], ["Si", 8.317, 4.021, 29.591], ["Al", -0.233, 9.435, 14.728], ["Al", 3.241, 3.141, 14.911], ["Al", 5.144, 6.936, 14.884], ["Al", 8.612, 0.672, 14.901], ["Al", 0.542, 4.378, 14.885], ["Al", 2.409, 8.177, 14.831], ["Al", 5.959, 1.888, 14.954], ["Al", 7.8, 5.703, 14.836], ["Ru", 7.399, 8.214, 14.929], ["Ru", 0.958, 1.884, 15.069], ["Ru", 2.804, 5.677, 15.016], ["Ru", 4.736, 9.406, 15.244], ["Ru", 8.271, 3.209, 15.202], ["Ru", 0.099, 6.906, 14.892], ["Ru", 3.689, 0.604, 15.023], ["Ru", 5.553, 4.407, 15.089], ["Al", 8.757, 7.559, 12.744], ["Al", 2.302, 1.265, 12.812], ["Al", 4.185, 5.022, 12.813], ["Al", 6.037, 8.83, 12.797], ["Al", -0.412, 2.532, 12.843], ["Al", 1.488, 6.281, 12.761], ["Al", 5.028, -0.002, 12.834], ["Al", 6.887, 3.775, 12.838], ["Ru", 6.46, 6.301, 12.811], ["Ru", 9.969, 0.019, 12.8], ["Ru", 1.889, 3.772, 12.849], ["Ru", 3.783, 7.554, 12.833], ["Ru", 7.29, 1.268, 12.892], ["Ru", 9.166, 5.028, 12.812], ["Ru", 1.1, 8.808, 12.769], ["Ru", 4.601, 2.512, 12.865], ["Al", 7.822, 5.665, 10.706], ["Al", -0.274, 9.448, 10.698], ["Al", 3.243, 3.146, 10.73], ["Al", 5.125, 6.929, 10.705], ["Al", 8.62, 0.638, 10.716], ["Al", 0.544, 4.402, 10.713], ["Al", 2.442, 8.181, 10.692], ["Al", 5.943, 1.892, 10.734], ["Ru", 5.535, 4.403, 10.708], ["Ru", 7.412, 8.193, 10.691], ["Ru", 0.943, 1.89, 10.705], ["Ru", 2.843, 5.661, 10.7], ["Ru", 4.718, 9.455, 10.71], ["Ru", 8.228, 3.144, 10.719], ["Ru", 0.134, 6.921, 10.687], ["Ru", 3.649, 0.633, 10.707], ["Si", 4.542, 8.693, 18.644], ["Si", 9.731, 0.004, 18.864], ["Si", 3.236, 1.359, 18.831], ["Si", 6.431, 8.941, 16.925], ["Si", 0.46, 3.829, 18.642], ["Si", 3.977, 5.031, 18.982], ["Si", 7.634, 6.235, 18.581], ["Si", 1.195, 7.558, 18.817], ["Ni", 5.415, 0.762, 19.309], ["Ni", 9.006, 2.087, 19.497], ["Ni", 2.538, 3.39, 19.65], ["Ni", 6.197, 4.634, 19.555], ["Ni", -0.279, 5.849, 19.549], ["Ni", 3.263, 7.128, 19.684], ["Ni", 6.69, 8.328, 19.368], ["Ni", 0.31, 9.613, 19.541], ["Si", 7.58, 0.359, 20.166], ["Si", 1.171, 1.654, 20.28], ["Si", 4.763, 2.898, 20.193], ["Si", 8.327, 4.145, 20.266], ["Si", 1.832, 5.445, 20.32], ["Si", 5.415, 6.663, 20.287], ["Si", -1.108, 7.914, 20.2], ["Si", 2.465, 9.211, 20.304], ["Si", 3.253, 7.104, 21.91], ["Si", 6.758, 8.336, 21.736], ["Si", 0.324, 9.599, 21.82], ["Si", 5.474, 0.791, 21.727], ["Si", 9.027, 2.063, 21.803], ["Si", 2.574, 3.332, 21.888], ["Si", 6.168, 4.585, 21.832], ["Si", -0.303, 5.83, 21.826], ["Ni", 2.478, 9.197, 22.626], ["Ni", 7.626, 0.346, 22.532], ["Ni", 1.191, 1.599, 22.612], ["Ni", 4.765, 2.868, 22.56], ["Ni", 8.306, 4.131, 22.616], ["Ni", 1.84, 5.42, 22.654], ["Ni", 5.408, 6.653, 22.632], ["Ni", -1.085, 7.913, 22.568], ["Si", 4.643, 8.737, 23.381], ["Si", 8.154, 9.987, 23.367], ["Si", 3.355, 1.193, 23.379], ["Si", 6.903, 2.427, 23.368], ["Si", 0.459, 3.693, 23.388], ["Si", 4.01, 4.95, 23.371], ["Si", 7.549, 6.209, 23.389], ["Si", 1.075, 7.497, 23.381], ["Si", 9.548, 2.3, 16.983], ["Ni", -0.791, 5.295, 17.041], ["Si", 2.26, 1.042, 16.793], ["Ni", -1.462, 9.989, 16.753], ["Ni", 0.942, 8.75, 16.884], ["Si", 1.331, 6.259, 16.735], ["Ni", 3.291, 7.5, 17.104], ["Si", 3.193, 9.947, 16.964], ["Si", 6.853, 2.51, 18.733], ["Si", 4.217, 5.202, 16.75], ["Si", -1.208, 7.606, 16.692], ["Si", 6.937, 4.109, 16.97]]}, "run_times": ["r²SCAN relaxation of a bulk crystal, in our DFT code (2 atoms): 8 s on 8 vCPUs (AMD EPYC).", "r²SCAN relaxation of a bulk crystal, in our DFT code (3 atoms): 9 s on 16 vCPUs (AMD EPYC).", "r²SCAN relaxation of the bulk crystals on their common plane lattice, in our DFT code (3 atoms): 60 s on 16 vCPUs (AMD EPYC).", "search for the stack's forms with the learned potentials PET-MAD-XS and PET-MAD, 4 runs (176 to 188 atoms): 1,137 to 2,309 s each on 16 vCPUs (AMD EPYC, Intel Xeon).", "r²SCAN relaxation of the stack, in our DFT code, 6 runs (176 to 182 atoms): 310 to 953 s each on 32 vCPUs (AMD EPYC, AMD EPYC 9755, Intel Xeon).", "r²SCAN single point of a strained bulk crystal, in our DFT code (3 atoms): 112 s on 16 vCPUs (AMD EPYC).", "search at one count of a lead's atoms with the learned potentials PET-MAD-XS and PET-MAD, 13 runs (176 to 191 atoms): 364 to 1,976 s each on 16 vCPUs (AMD EPYC, Intel Xeon).", "r²SCAN relaxation of the stack, in our DFT code, 15 runs (179 to 191 atoms): 21 to 100 s each on one H100.", "r²SCAN single point, in our DFT code, 4 runs (80 to 188 atoms): 64 to 128 s each on one H100.", "r²SCAN relaxation of one of the parted halves, in our DFT code (80 atoms): 227 s on 16 vCPUs (Intel Xeon).", "r²SCAN single point, in our DFT code, 2 runs (80 to 96 atoms): 754 to 2,394 s each on 16 vCPUs (Intel Xeon).", "r²SCAN relaxation of one of the parted halves, in our DFT code, 2 runs (80 to 96 atoms): 10 to 18 s each on one H100.", "PBEsol relaxation of a bulk crystal, in our DFT code, 2 runs (2 to 3 atoms): 8 to 9 s each on 16 vCPUs (AMD EPYC).", "PBEsol single point, in our DFT code, 3 runs (80 to 188 atoms): 16 to 31 s each on one H100.", "RPBE relaxation of a bulk crystal, in our DFT code, 2 runs (2 to 3 atoms): 12 to 15 s each on 16 vCPUs (AMD EPYC).", "RPBE single point, in our DFT code, 3 runs (80 to 188 atoms): 20 to 36 s each on one H100.", "PBEsol single point, in our DFT code (96 atoms): 248 s on 16 vCPUs (AMD EPYC).", "RPBE single point, in our DFT code (96 atoms): 456 s on 16 vCPUs (Intel Xeon).", "PBEsol single point of a strained bulk crystal, in our DFT code (3 atoms): 128 s on 16 vCPUs (Intel Xeon).", "RPBE single point of a strained bulk crystal, in our DFT code (3 atoms): 166 s on 16 vCPUs (Intel Xeon).", "r²SCAN transmission in our DFT code, 2 runs (331 to 340 atoms): 146 to 147 s each on one H100.", "PBEsol transmission in our DFT code, 2 runs (331 to 340 atoms): 108 to 115 s each on one H100.", "LAK transmission in our DFT code, 2 runs (331 to 340 atoms): 177 to 192 s each on one H100."]}